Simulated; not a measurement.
{"step": "CH3C(C)CH* → CH3C(C)C* + H*", "face": "Ru(0001)", "about": "Part of a network of reactions for the thermal atomic layer deposition of Ru on itself. The slab was cut from the crystal at rev-vdW-DF2's lattice (a = 2.711, c = 4.276 Å), and is 6.4 Å thick, with its lowest 50% of atoms held. In rev-vdW-DF2's tests of this slab with Cl, CO and an adatom, a finer k-mesh than the energies' moved an energy of adsorption by up to 0.01 eV (0.5%), a wider cell (where the site was the same) by 0.01 eV (0.6%), and more held layers by 0.07 eV (3.3%), where the percentages are of those energies' mean size.", "method": "Plane-wave PAW DFT in our DFT code. rev-vdW-DF2 made the structures and vibrations, from starts that learned potentials proposed, and r²SCAN+rVV10, optB88-vdW and RPBE are single points on those structures. optB88-vdW is close kin to rev-vdW-DF2, so their agreement shows little, and RPBE has no dispersion, so it binds large fragments too weakly. A star marks what is adsorbed. Each fragment is alone in its cell on a clean face, where a film that grows is crowded and rough. Energies are electronic, with no zero-point energy unless they say so. The slab is Ru64, with its lowest 32 atoms held, in a cell of 1.02 nm² by 25 Å, with a dipole correction. Its k-mesh is 2×2 shifted for structures and 3×3 shifted for energies, which are extrapolated from a Gaussian smearing of 0.2 eV. Each energy had a search for lower electronic states. rev-vdW-DF2's also tested for a magnet, and the other methods have spin only where it found one. Wavenumbers are with the slab held still, so by the reduced mass the stretch of a bond to one of its atoms is too low, by up to about half where that atom is much the lighter. Reactants and products are each at their lowest found, and apart, from runs that aren't among those timed here. Atoms count as bonded within 1.22 times the sum of their covalent radii plus 0.1 Å, and hollows of different stacking aren't told apart.", "search": "The learned potential PET-MAD began 18 scans and 40 guesses with the bonds half made, and refined the lowest, which it also tried at 24 other places. Another learned potential climbed from 32 copies of the lowest tops. DFT tried 1 of the lowest paths, and a lower one may exist. Moves between sites and conformers are taken to be faster than the step. One calculator jumped between all these structures, which is the likely cause of any warning on its trajectory's energy.", "known_errors": ["Against 15 barriers of small molecules on Ru, Rh, Ir and NiAl, derived from measurements (three are those of functionals that match molecular beams, one of them RPBE), the mean absolute error was 0.41 eV (46% of the mean size) in rev-vdW-DF2, 0.50 (55%) in r²SCAN+rVV10, 0.35 (39%) in optB88-vdW and 0.16 (18%) in RPBE. On average rev-vdW-DF2 put the 7 from the gas 0.56 eV (77%) too low, the 5 splittings on the surface 0.29 eV (31%) too low and the 3 recombinations 0.28 eV (22%) too high. In rev-vdW-DF2, 29 differences between them of over 0.2 eV (0.87 on average) were 58% off, and 86% had the right sign. So rev-vdW-DF2 missed our pass mark (0.2 eV and 25%, with differences under 50% off and 85% right in sign). RPBE met it. Trends between faces are barely tested. No measured case had a halogen, a precursor or a large ligand, or was on Mo or a silicide.", "A random 162 steps were searched again on PET-MAD alone, about three times as hard and from another seed. In rev-vdW-DF2 its top was over 0.1 eV lower (about 14% of a typical barrier) in 24, and that much higher in 11. Only 10 of the lower ones were converged saddles that lead to the products, and those were at most 0.5 eV lower.", "As a test of the program alone, VASP made r²SCAN+rVV10 single points on the same structures for 1099 steps of smaller fragments without spin. Its barriers differed from our DFT code's by a mean 0.004 eV (0.6% of their mean size), and by at most 0.03."], "outcome": "The top is a saddle that was converged on DFT's forces, with a negative curvature along its mode. DFT relaxations from its two sides gave the structures before and after it. Those could stop at 0.05 eV/Å, so either may be a shelf and no true minimum.", "top_above_the_reactants_eV": {"rev-vdW-DF2": 0.63, "r²SCAN+rVV10": 0.65, "optB88-vdW": 0.71, "RPBE": 0.7, "range": "0.08 eV, 12% of their mean size (0.08 eV without RPBE)"}, "reaction_energy_eV": {"rev-vdW-DF2": 0.07, "r²SCAN+rVV10": 0.05, "optB88-vdW": 0.16, "RPBE": 0.14, "range": "0.11 eV, 105% of their mean size (0.11 eV without RPBE)", "signs": "agree"}, "rates": {"about": "By transition-state theory, at kT/h over the highest in free energy of the top and the two sides, with no tunnelling, diffusion or count of equivalent paths. Where two fragments meet, a constant is per site, and is to be multiplied by both coverages. The adsorbate's atoms vibrate harmonically on a rigid slab, with imaginary modes and those under 50 cm⁻¹ raised to that, which understates the entropy of what is loosely bound.", "°C": [200, 300, 400], "forward": {"rev-vdW-DF2_zero_point_change_to_the_top_eV": -0.15, "rev-vdW-DF2_prefactor_over_the_top_at_300_°C_per_s": "6.8e+12", "log10_rate_constant_per_s": {"rev-vdW-DF2": [7.6, 8.6, 9.3], "r²SCAN+rVV10": [7.5, 8.5, 9.2], "optB88-vdW": [6.8, 7.9, 8.7], "RPBE": [6.9, 8.0, 8.7], "range": [0.8, 0.7, 0.6], "range_without_RPBE": [0.8, 0.7, 0.6]}}, "backward": {"rev-vdW-DF2_zero_point_change_to_the_top_eV": -0.02, "rev-vdW-DF2_prefactor_over_the_top_at_300_°C_per_s": "1.1e+13", "log10_rate_constant_per_s": {"rev-vdW-DF2": [7.3, 8.3, 9.1], "r²SCAN+rVV10": [6.8, 8.0, 8.8], "optB88-vdW": [7.3, 8.4, 9.1], "RPBE": [7.2, 8.3, 9.0], "range": [0.5, 0.4, 0.3], "range_without_RPBE": [0.5, 0.4, 0.3]}}}, "in_rev-vdW-DF2": {"apart": {"CH3C(C)CH*": "C to 3 Ru; C to 1 Ru; C to 2 Ru", "CH3C(C)C*": "C to 3 Ru (×2); C to 1 Ru", "H*": "H to 3 Ru"}, "along_the_path": {"before": {"eV_against_the_top_on_the_structures_mesh": -0.65, "parting_C3–H4_Å": 1.11, "bonded": "C to 3 Ru; C to 1 Ru; C to 2 Ru"}, "top": {"eV_against_the_top_on_the_structures_mesh": 0.0, "parting_C3–H4_Å": 1.66, "bonded": "C to 3 Ru (×2); C to 1 Ru; H to 1 Ru"}, "after": {"eV_against_the_top_on_the_structures_mesh": -0.58, "parting_C3–H4_Å": 3.3, "bonded": "C to 3 Ru (×2); C to 1 Ru; H to 3 Ru"}}, "at_the_top": {"bonds_to_the_slab_Å": {"C1–Ru(s)": [2.0, 2.07, 2.09], "C2–Ru(s)": [2.15], "C3–Ru(s)": [2.0, 2.07, 2.09], "H4–Ru(s)": [1.68]}, "own_bonds_Å": {"C1–C2": 1.47, "C2–C3": 1.47, "C2–C5": 1.5, "C5–H6": 1.1, "C5–H7": 1.1, "C5–H8": 1.1}, "bader_charge_e": -0.92, "bader_charges_e": {"C1": -0.5, "C2": -0.04, "C3": -0.43, "H4": -0.06, "C5": 0.04, "H6": 0.03, "H7": 0.03, "H8": 0.02}, "work_function_eV": {"clean": 5.3, "with_it": 4.89}, "d_band_centre_of_the_bonded_atoms_when_clean_eV": -1.46, "largest_move_of_a_slab_atom_Å": 0.16, "wavenumbers_cm-1": "839i 118 171 181 325 333 402 425 463 531 601 631 841 938 999 1127 1252 1347 1415 1422 1762 2934 2993 3018", "structure_Å": "C1 0.00 0.00 1.31; C2 -0.22 1.26 2.02; C3 -1.22 2.08 1.33; H4 -1.14 3.67 1.83; C5 0.58 1.72 3.20; H6 1.57 1.23 3.21; H7 0.06 1.44 4.13; H8 0.71 2.81 3.20; Ru(s) -1.30 -0.91 0.08; Ru(s) 1.49 -0.87 0.14; Ru(s) 0.20 1.52 -0.07; Ru(s) -2.65 1.44 0.07; Ru(s) -1.22 3.82 0.16"}}, "run_times": ["a search for a fragment's poses with the learned potential PET-MAD (72 atoms): 163 s on 16 vCPUs (AMD EPYC).", "a search for a step's saddles with the learned potential PET-MAD (72 atoms): 627 s on 16 vCPUs (AMD EPYC).", "rev-vdW-DF2 search for a saddle and its ends in our DFT code, with the learned potential PET-MAD choosing the steps (72 atoms): 345 s on 16 vCPUs (AMD EPYC).", "rev-vdW-DF2 relaxation of a slab in our DFT code (64 atoms): 29 s on 16 vCPUs (AMD EPYC).", "rev-vdW-DF2 single point on a slab in our DFT code, with a search for lower electronic states, 3 runs (64 to 72 atoms): 18 to 319 s each on 16 vCPUs (AMD EPYC).", "r²SCAN+rVV10 single point on a slab in our DFT code, with a search for lower electronic states, 2 runs (64 to 72 atoms): 115 to 158 s each on 16 vCPUs (AMD EPYC).", "optB88-vdW single point on a slab in our DFT code, with a search for lower electronic states, 2 runs (64 to 72 atoms): 35 to 65 s each on 16 vCPUs (AMD EPYC).", "RPBE single point on a slab in our DFT code, with a search for lower electronic states, 2 runs (64 to 72 atoms): 31 to 40 s each on 16 vCPUs (AMD EPYC).", "searches for saddles and their ends with a learned potential, and not DFT (72 atoms): 18 s on one shared H100.", "rev-vdW-DF2 force constants of an adsorbate by finite differences in our DFT code, 2 runs (72 atoms): 279 to 319 s each on 16 vCPUs (AMD EPYC)."]}